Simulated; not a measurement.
{"formula": "LaY3Au4", "space_group": "R-3m", "property": "orbital make-up of the electronic states", "method": {"name": "r²SCAN, with Löwdin's projections of the states", "program": "our DFT code", "known_error": "In our tests on 61 crystals, our DFT code and VASP agreed within 0.05 eV on a centre and 1 point on a share nine times in ten, but another choice of orbitals often changes a share by 10 to 60% of itself, and typically moves a centre by 0.1 eV, or by 0.3 for an early metal's d and 0.7 for a metal's p."}, "notes": ["Our DFT code projects the states on free atoms' orbitals, made orthogonal by Löwdin's method, and our own script averages over energy, so counts and shares are approximate.", "A shell's centre is the mean energy of the middle 80% of its filled states, over all its element's atoms, and its marks are the means around their 10% and 90% points. Its count includes its share of the bonds, so a formally empty shell has one too.", "Energies are from the Fermi level, and states are counted down to −12 eV, or −17 for La 5d and Y 4d. A shell may have gaps between its marks, so its centre is a mean and needn't be a level. Weight in a distant band can pull a mark far out, and the centre too.", "Densities of states are of both spins, and are converged to about 5%, except beside narrow peaks and in dips. Those at the Fermi level are averaged over about 0.1 eV, so beside a steep edge they take in its tail.", "The rest of the states lies in shells that aren't named, such as most elements' outer s, or in no orbital, as between the atoms. Most metals' empty p shells aren't projected on, so their neighbours' counts and shares take in part of that weight.", "The d shells of La and Y are wide enough to take in part of the neighbours' states, so their weight in the filled states and at the Fermi level can be too high.", "The f shell of La is empty in the free atom, so its count is mixed in from other states, and its weight in the filled states and at the Fermi level depends much on the projection.", "These states are calculated without spin–orbit coupling, which would split Au 5d."], "values": {"filled_shells": {"La 5d": {"electrons_per_atom": 2.4, "centre_eV": -2.32, "lower_mark_eV": -5.6, "upper_mark_eV": -0.3}, "La 4f": {"electrons_per_atom": 0.2, "centre_eV": -2.19, "lower_mark_eV": -5.2, "upper_mark_eV": -0.2}, "Y 4d": {"electrons_per_atom": 2.1, "centre_eV": -2.61, "lower_mark_eV": -5.6, "upper_mark_eV": -0.3}, "Au 5d": {"electrons_per_atom": 9.6, "centre_eV": -5.0, "lower_mark_eV": -5.6, "upper_mark_eV": -4.1}}, "states_at_the_fermi_level_per_eV_per_atom": 0.52, "mean_states_per_eV_per_atom_in_ranges_from_the_fermi_level": {"−1.5 to 0 eV": 0.57, "−0.3 to 0 eV": 0.62, "0 to 0.3 eV": 0.56, "0 to 1.5 eV": 0.92}, "shares_at_the_fermi_level_percent": {"Y 4d": 40, "La 5d": 21, "Au 5d": 7, "La 4f": 2, "the rest": 30}, "states_at_the_fermi_level_per_eV_per_atom_of_its_element": {"La 5d": 0.85, "La 4f": 0.091, "Y 4d": 0.56, "Au 5d": 0.068}}, "structure": {"cell": {"a": 5.087, "c": 25.834}, "sites": [["La", "3a", 0, 0, 0], ["Y", "3b", 0, 0, 0.5], ["Y", "6c", 0, 0, 0.2475], ["Au", "6c", 0, 0, 0.1275], ["Au", "6c", 0, 0, 0.3846]], "relaxed_in": "r²SCAN", "starting_structure": "a calculated one from the Alexandria database"}, "ground_state": {"method": "r²SCAN", "program": "our DFT code", "energy_above_hull_meV_per_atom": 59, "magnetic_order": "none"}, "notes_on_the_results": {"notes": ["Within 1.5 eV of the Fermi level the density of states, per eV and atom and averaged over about 0.1 eV, is highest (1.59) at the upper end of that range. Within 1.5 eV of the Fermi level it is lowest (0.33) at the lower end of that range."]}, "run_times": {"this_property": ["Our DFT code, r²SCAN single point with density of states (8 atoms, 8×8×8 k-mesh, 15×15×15 k-mesh for the density of states): 26 s on 16 vCPUs (AMD EPYC)."]}}